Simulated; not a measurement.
{"formula": "Cs2ReBr5Cl", "space_group": "I4mm", "property": "refractive index and optical absorption", "method": {"name": "r²SCAN+rVV10 by independent particles, moved to HSE06's gap, without excitons, local fields, phonons or spin–orbit coupling", "program": "dft", "known_error": "We have no test on magnets, and in our tests on 54 other crystals with direct gaps over 1.2 eV, it missed the refractive index measured below the gap by 3% on average."}, "notes": ["In a magnet one shift for all transitions is crude, and those within an ion's own shell, which colour many such crystals, are missing. If p, d or f levels of Re form a band edge, spin–orbit coupling mixes them, which can brighten a weak or forbidden transition, though not one that parity forbids.", "Spin–orbit coupling, which is left out, may change the gap and this spectrum.", "The onsets share the error of HSE06's gap. In our one test on a magnet of a 4d or 5d metal HSE06's gap was about 2 eV wider than the measured one, and in 44 magnetic insulators of 3d metals it missed by 0.7 eV on average.", "The remaining notes are on the crystal's structure and ground state.", "Without a U, the gap in r²SCAN+rVV10 of a compound with moments on an open d shell can be several times too narrow.", "With spin–orbit coupling a gap in r²SCAN+rVV10 is usually too narrow, so it needn't be nearer the real one than the gap without.", "The magnetic orders were compared without spin–orbit coupling, which is strong on Re, and can change which is lowest.", "r²SCAN+rVV10 can choose the wrong magnetic order, or give one to a crystal that really has none."], "caution": "Some of these results are doubtful; see the notes after them.", "values": {"refractive_index_at_long_wavelengths": 1.94, "electronic_permittivity": 3.78, "refractive_index_at_589_nm": 2.02, "refractive_index_at_589_nm_by_polarisation": {"across c": 2.04, "along c": 1.99}, "birefringence_at_long_wavelengths": 0.041, "birefringence_at_589_nm": 0.058, "abbe_number": 14, "onset_of_direct_absorption_at_1_per_μm_eV": 3.07, "onset_above_band_gap_eV": 0.27, "onset_of_direct_absorption_at_10_per_μm_eV": 3.13, "direct_absorption_at_589_nm_per_μm": 0, "efficiency_of_an_ideal_solar_cell_0.5_μm_thick_by_direct_absorption_percent": 2.5}, "structure": {"cell": {"a": 7.463, "c": 10.616}, "sites": [["Cs", "4b", 0, 0.5, 0], ["Re", "2a", 0, 0, 0.2508], ["Br", "2a", 0, 0, 0.0131], ["Br", "8c", 0.2392, 0.2392, 0.2503], ["Cl", "2a", 0, 0, 0.474]], "relaxed_in": "r²SCAN+rVV10", "starting_structure": "a calculated one from the Alexandria database"}, "ground_state": {"method": "r²SCAN+rVV10", "program": "dft", "energy_above_hull_meV_per_atom": 3, "magnetic_order": "antiferromagnetic"}, "notes_on_the_results": {"notes": ["Every transition is moved up by 0.99 eV, which makes the least direct gap 2.91 eV, as in HSE06. The band gap in HSE06 is 2.80 eV, and without phonons nothing is absorbed between the two.", "The transition across r²SCAN+rVV10's least direct gap is forbidden or nearly so: its Kane energy 2|p|²/m is under 0.01 eV. The first transition at that point whose mean Kane energy is 1 eV or more lies 1.11 eV higher.", "The polarisations' onsets lie close together: their spread, from where one reaches 1 per μm to where all do, is 0.02 eV.", "Up to 10 eV, the mean ε₂, smoothed by 0.1 eV, has 6 peaks, of which the lowest in energy and the most prominent are 1.1 at 3.2 eV, 2.6 at 4.1 eV, 2.7 at 6.0 eV and 2.9 at 7.0 eV.", "Sunlight (AM1.5G) offers 3.1 mA/cm² above the band gap of 2.80 eV, of which a film 500 nm thick on a mirror, with no reflection at its front, absorbs 1.1 by direct transitions. With only the radiative loss of a perfect absorber with that gap, a film's efficiency would be 2.5%.", "The order of its spins splits polarisations that the given structure makes alike, so the spread of the onsets is unsure, and the birefringence may owe something to that order."]}, "run_times": {"this_property": ["HSE06 single point with band energies (18 atoms, 16 k-points, bands at 5 k-points, spin-polarised): 65 s on 16 vCPUs (Intel Xeon).", "r²SCAN+rVV10 single point with independent-particle optics (18 atoms, 64 k-points, 187 bands, k·p interpolation between the k-points, spin-polarised): 2.0 min on 16 vCPUs (Intel Xeon).", "r²SCAN+rVV10 single point with independent-particle optics (18 atoms, 64 k-points, 1 k-point for the optics, 46 empty bands, spin-polarised): 62 s on 16 vCPUs (Intel Xeon).", "Together these used 66 vCPU-minutes."]}}